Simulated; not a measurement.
{"formula": "LaMnAuGe2", "space_group": "I-4m2", "property": "plasma frequency and Fermi velocity", "method": {"name": "r²SCAN", "program": "The DFT code and BoltzTraP2 26.3.1", "known_error": "In our tests on 28 metals, its plasma frequencies missed the measured ones by 13% in the median and were mostly too high, most of all in the magnets Fe and FeSn, at 1.7 and 2.6 times the measured."}, "notes": ["BoltzTraP2 interpolated the bands from 180 irreducible k-points. The sums over the Fermi surface are at 300 K, without spin–orbit coupling. The plasma frequency is Drude's, unscreened. All electrons are taken to have one mean free path λ, which isn't calculated. Correlations that make electrons heavier are left out.", "These are the figures of the magnetic order that is given, and can change much with that order.", "The remaining notes are on the crystal's structure and ground state.", "r²SCAN can give a metal moments that are too large, or that the real one lacks, and can choose the wrong order."], "values": {"plasma_frequency_eV": 3.43, "rms_fermi_velocity_1e5_m_per_s": 5.12, "resistivity_times_mean_free_path_1e-16_ohm_m2": 23.9, "lowest_plasma_frequency_eV": 3.42, "highest_plasma_frequency_eV": 3.43, "resistivity_times_mean_free_path_along_best_axis_1e-16_ohm_m2": 20.5, "resistivity_times_mean_free_path_along_worst_axis_1e-16_ohm_m2": 26.1, "spin_polarisation_of_current_percent": 42}, "structure": {"cell": {"a": 4.323, "c": 10.867}, "sites": [["La", "2a", 0, 0, 0], ["Mn", "2c", 0, 0.5, 0.25], ["Au", "2d", 0, 0.5, 0.75], ["Ge", "4e", 0, 0, 0.384]], "relaxed_in": "r²SCAN", "starting_structure": "a calculated one from the Open Quantum Materials Database"}, "ground_state": {"method": "r²SCAN", "program": "dft", "energy_above_hull_meV_per_atom": 0, "magnetic_order": "ferromagnetic"}, "notes_on_the_results": {"notes": ["The plasma frequency is 3.43 eV in the ab plane and 3.42 along c, with a root mean square of 3.43.", "The resistivity times λ is 26.1 × 10⁻¹⁶ Ω m² in the ab plane and 20.5 along c, with a harmonic mean of 23.9.", "The mean plasma frequency is 2.89 eV for the majority spin and 1.85 eV for the minority spin, which add in squares. In these sums the two spins have 0.11 and 0.24 states per eV and atom, with root-mean-square velocities of 7.61 and 3.35 × 10⁵ m/s. With one relaxation time, the current's spin polarisation is 42%, in favour of the majority spin."]}, "run_times": {"this_property": ["r²SCAN single point with band energies (5 atoms, 864 k-points, bands at 89 k-points, spin-polarised): 34 s on 4 vCPUs (AMD EPYC).", "r²SCAN single point with band energies, 2 runs (5 atoms, 864 k-points, spin-polarised): 9 s (bands at 180 k-points) and 21 s (bands at 320 k-points) on 16 vCPUs (AMD EPYC).", "BoltzTraP2, band interpolation and Boltzmann transport, 2 runs (5 atoms, 6 bands): 7 s (180 irreducible k-points) and 8 s (89 irreducible k-points) on 4 vCPUs (AMD EPYC).", "Together these used 11 vCPU-minutes."]}}